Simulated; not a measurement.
{"pair": "He–Ar", "atomic_numbers": [2, 18], "series": ["Short-range repulsion between He and another atom", "Short-range repulsion between Ar and another atom"], "about": "The energy of two neutral atoms as they're pushed together, over that of the separate atoms in the same method. It sets how an ion scatters and slows in plasma etching, sputtering and implantation. Each value is that of the lowest electronic state found with the nuclei at rest. A real collision can be too fast to stay in that state, and can eject electrons, and in a solid the neighbours change the last few eV.", "method": "All-electron calculations in PySCF, spin-unrestricted, with scalar relativity (spin-free X2C), Gaussian nuclei, density fitting and no spin–orbit coupling. The basis is Dyall's uncontracted all-electron triple-zeta one, to which we added even-tempered diffuse functions, and d and f functions in its gaps. It has no counterpoise correction. Of the functionals, r²SCAN is the main one, and only ωB97M-V has a term for dispersion.", "search": "At each distance r²SCAN searched the spins and the numbers of filled σ, π, δ and φ orbitals, in the like double-zeta basis, with real orbitals and the symmetry C2v. It moved one electron at a time, tried the neighbouring distances' configurations and orbitals, and tried opposite spins on the two atoms. The other methods ranked up to twelve of its configurations within 2 eV of its lowest, in that basis. Its own lowest few and each of theirs were then run in the triple-zeta basis, where each method gives its lowest. They all start from r²SCAN's orbitals, so they can miss a state that it puts higher or lacks, as where Hartree–Fock would part the two spins further, or slide into another of the same symmetry. No solution's stability was tested, so one may be a saddle point, and too high. For each free atom, up to eight within 2 eV were run in every method. A d-block atom was also run from every high-spin filling of its s and d orbitals, and of their hybrids. Under about 100 eV, Hartree–Fock then made a like search of its own for the pair, and gives the lower of its two results. MP2 and CCSD(T) weren't run on that search's states.", "correlated_methods": "CCSD(T) is unrestricted MP2 in the triple-zeta basis, plus the difference between CCSD(T) and MP2 in the double-zeta one, without its highest empty orbitals. For the pair it's the lowest over the configurations that are lowest in r²SCAN, ωB97M-V or MP2. A run with an amplitude over 0.6 has broken down, and isn't counted, for the pair or for an atom. CCSD(T) also needs the same Hartree–Fock determinant in both bases. So under 100 eV it isn't given where a jump in the difference between their MP2 correlation energies suggests otherwise, as at about 0.2% of points. MP2 and CCSD(T) correlate all 20 electrons.", "formulas": "ZBL, Kr–C and Molière aren't calculations of this pair. They're the general screened Coulomb formulas that simulators of sputtering and implantation use, with the last two on Firsov's screening length, as in SDTrimSP's manual (Mutzke et al., report IPP 2019-02).", "numerical_checks": "A sample of 89 pairs was searched again, about twice as widely. Atoms with open d shells are the hardest to search, and there is one such atom in 39 of those pairs, and two in 14. Of the sample's 1845 distances, the second search was over 0.05 eV lower at 5 (at worst by 0.08 eV, for Mg–La at 2.2 Å, or 4% of its energy of 2.11 eV), and the first at 4 (at worst by 0.12 eV, for Br–Zr at 2 Å, or 7.1% of its energy of -1.67 eV). At 24 test geometries of 12 pairs, a much finer grid, exact integrals on the same density, and dropping fewer nearly dependent functions each moved r²SCAN's repulsion by at most 0.004 eV, and at most 0.7%.", "lab_check": "Pairs of noble gases missed our check against 26 curves of 14 pairs, which were fitted to the scattering of fast beams between 1954 and 1974, and mostly come from one review (Leonas, Sov. Phys. Usp. 15, 266 (1973)). At the middles of those curves, from 0.4 to 78 eV, r²SCAN's closest approach is off by a mean 5.4% (the mark was 5%, the signed mean is +3.7% and the worst 13%), CCSD(T)'s by 5.4% and the ZBL formula's by 9.7%. In its changes between pairs, of a mean 0.61 Å, r²SCAN is off by 21% (the mark was a third), with the right sign in 219 of the 222 over 0.1 Å.", "free_atoms_in_r²SCAN": {"He": {"spin": 0, "highest_filled_level_eV": -16.54}, "Ar": {"spin": 0, "highest_filled_level_eV": -10.71}}, "energies_eV": [{"distance_Å": 0.05, "r²SCAN": 7409.8, "LDA": 7409.3, "PBE0": 7409.6, "ωB97M-V": 7410.2, "Hartree–Fock": 7410.8, "MP2": 7409.5, "CCSD(T)": 7409.5, "ZBL": 7327.7, "Kr–C": 7575.3, "Molière": 7211.0}, {"distance_Å": 0.07, "r²SCAN": 4743.3, "LDA": 4742.3, "PBE0": 4743.0, "ωB97M-V": 4743.7, "Hartree–Fock": 4744.2, "MP2": 4743.2, "CCSD(T)": 4743.0, "ZBL": 4648.0, "Kr–C": 4832.8, "Molière": 4596.3}, {"distance_Å": 0.1, "r²SCAN": 2836.6, "LDA": 2835.5, "PBE0": 2836.3, "ωB97M-V": 2836.8, "Hartree–Fock": 2837.3, "MP2": 2836.3, "CCSD(T)": 2836.1, "ZBL": 2762.9, "Kr–C": 2888.9, "Molière": 2753.8}, {"distance_Å": 0.125, "r²SCAN": 2006.1, "LDA": 2004.9, "PBE0": 2005.8, "ωB97M-V": 2006.3, "Hartree–Fock": 2007.3, "MP2": 2006.2, "CCSD(T)": 2006.2, "ZBL": 1948.5, "Kr–C": 2045.3, "Molière": 1953.7}, {"distance_Å": 0.15, "r²SCAN": 1492.7, "LDA": 1491.5, "PBE0": 1492.3, "ωB97M-V": 1492.9, "Hartree–Fock": 1493.8, "MP2": 1492.6, "CCSD(T)": 1492.7, "ZBL": 1441.3, "Kr–C": 1519.5, "Molière": 1453.7}, {"distance_Å": 0.2, "r²SCAN": 921.1, "LDA": 919.4, "PBE0": 920.7, "ωB97M-V": 921.3, "Hartree–Fock": 922.4, "MP2": 921.1, "CCSD(T)": 921.2, "ZBL": 864.6, "Kr–C": 922.2, "Molière": 884.5}, {"distance_Å": 0.25, "r²SCAN": 622.8, "LDA": 620.5, "PBE0": 622.6, "ωB97M-V": 622.8, "Hartree–Fock": 625.3, "MP2": 623.2, "CCSD(T)": 623.1, "ZBL": 561.5, "Kr–C": 608.3, "Molière": 585.9}, {"distance_Å": 0.3, "r²SCAN": 440.0, "LDA": 437.8, "PBE0": 439.8, "ωB97M-V": 440.0, "Hartree–Fock": 442.7, "MP2": 440.4, "CCSD(T)": 440.5, "ZBL": 384.1, "Kr–C": 423.6, "Molière": 411.5}, {"distance_Å": 0.35, "r²SCAN": 317.4, "LDA": 315.4, "PBE0": 317.2, "ωB97M-V": 317.3, "Hartree–Fock": 319.6, "MP2": 317.6, "CCSD(T)": 317.7, "ZBL": 272.8, "Kr–C": 306.5, "Molière": 301.8}, {"distance_Å": 0.4, "r²SCAN": 232.1, "LDA": 230.4, "PBE0": 231.9, "ωB97M-V": 231.9, "Hartree–Fock": 233.8, "MP2": 232.2, "CCSD(T)": 232.2, "ZBL": 199.5, "Kr–C": 228.2, "Molière": 228.7}, {"distance_Å": 0.45, "r²SCAN": 172.0, "LDA": 170.5, "PBE0": 171.8, "ωB97M-V": 171.8, "Hartree–Fock": 173.4, "MP2": 172.0, "CCSD(T)": 172.0, "ZBL": 149.4, "Kr–C": 173.6, "Molière": 177.8}, {"distance_Å": 0.5, "r²SCAN": 129.4, "LDA": 128.0, "PBE0": 129.2, "ωB97M-V": 129.1, "Hartree–Fock": 130.5, "MP2": 129.3, "CCSD(T)": 129.3, "ZBL": 114.0, "Kr–C": 134.5, "Molière": 141.1}, {"distance_Å": 0.6, "r²SCAN": 77.22, "LDA": 75.96, "PBE0": 77.03, "ωB97M-V": 77.0, "Hartree–Fock": 78.11, "MP2": 77.13, "CCSD(T)": 77.07, "ZBL": 69.6, "Kr–C": 84.13, "Molière": 92.91}, {"distance_Å": 0.7, "r²SCAN": 50.25, "LDA": 49.0, "PBE0": 50.03, "ωB97M-V": 50.03, "Hartree–Fock": 50.78, "MP2": 50.2, "CCSD(T)": 50.07, "ZBL": 44.63, "Kr–C": 54.96, "Molière": 63.83}, {"distance_Å": 0.8, "r²SCAN": 35.72, "LDA": 34.61, "PBE0": 35.52, "ωB97M-V": 35.63, "Hartree–Fock": 36.04, "MP2": 36.08, "CCSD(T)": 35.92, "ZBL": 29.7, "Kr–C": 37.15, "Molière": 45.13}, {"distance_Å": 0.9, "r²SCAN": 26.7, "LDA": 25.61, "PBE0": 26.55, "ωB97M-V": 26.71, "Hartree–Fock": 27.44, "MP2": 27.03, "CCSD(T)": 26.96, "ZBL": 20.35, "Kr–C": 25.8, "Molière": 32.56}, {"distance_Å": 1.0, "r²SCAN": 19.82, "LDA": 18.79, "PBE0": 19.66, "ωB97M-V": 19.86, "Hartree–Fock": 20.89, "MP2": 20.12, "CCSD(T)": 20.08, "ZBL": 14.27, "Kr–C": 18.33, "Molière": 23.84}, {"distance_Å": 1.1, "r²SCAN": 14.68, "LDA": 13.76, "PBE0": 14.52, "ωB97M-V": 14.7, "Hartree–Fock": 15.6, "MP2": 14.88, "CCSD(T)": 14.86, "ZBL": 10.2, "Kr–C": 13.27, "Molière": 17.66}, {"distance_Å": 1.2, "r²SCAN": 10.76, "LDA": 9.969, "PBE0": 10.61, "ωB97M-V": 10.76, "Hartree–Fock": 11.49, "MP2": 10.86, "CCSD(T)": 10.86, "ZBL": 7.406, "Kr–C": 9.757, "Molière": 13.2}, {"distance_Å": 1.3, "r²SCAN": 7.798, "LDA": 7.122, "PBE0": 7.653, "ωB97M-V": 7.771, "Hartree–Fock": 8.348, "MP2": 7.827, "CCSD(T)": 7.833, "ZBL": 5.45, "Kr–C": 7.27, "Molière": 9.937}, {"distance_Å": 1.4, "r²SCAN": 5.586, "LDA": 5.018, "PBE0": 5.458, "ωB97M-V": 5.55, "Hartree–Fock": 5.994, "MP2": 5.573, "CCSD(T)": 5.58, "ZBL": 4.058, "Kr–C": 5.477, "Molière": 7.528}, {"distance_Å": 1.5, "r²SCAN": 3.963, "LDA": 3.488, "PBE0": 3.855, "ωB97M-V": 3.924, "Hartree–Fock": 4.265, "MP2": 3.928, "CCSD(T)": 3.935, "ZBL": 3.054, "Kr–C": 4.164, "Molière": 5.733}, {"distance_Å": 1.6, "r²SCAN": 2.788, "LDA": 2.393, "PBE0": 2.699, "ωB97M-V": 2.75, "Hartree–Fock": 3.012, "MP2": 2.745, "CCSD(T)": 2.751, "ZBL": 2.32, "Kr–C": 3.191, "Molière": 4.385}, {"distance_Å": 1.8, "r²SCAN": 1.353, "LDA": 1.078, "PBE0": 1.295, "ωB97M-V": 1.318, "Hartree–Fock": 1.477, "MP2": 1.311, "CCSD(T)": 1.314, "ZBL": 1.375, "Kr–C": 1.91, "Molière": 2.596}, {"distance_Å": 2.0, "r²SCAN": 0.642, "LDA": 0.452, "PBE0": 0.604, "ωB97M-V": 0.613, "Hartree–Fock": 0.712, "MP2": 0.609, "CCSD(T)": 0.61, "ZBL": 0.841, "Kr–C": 1.166, "Molière": 1.556}, {"distance_Å": 2.2, "r²SCAN": 0.299, "LDA": 0.168, "PBE0": 0.274, "ωB97M-V": 0.275, "Hartree–Fock": 0.339, "MP2": 0.274, "CCSD(T)": 0.274, "ZBL": 0.529, "Kr–C": 0.722, "Molière": 0.942}, {"distance_Å": 2.4, "r²SCAN": 0.137, "LDA": 0.047, "PBE0": 0.119, "ωB97M-V": 0.118, "Hartree–Fock": 0.159, "MP2": 0.118, "CCSD(T)": 0.118, "ZBL": 0.341, "Kr–C": 0.452, "Molière": 0.575}, {"distance_Å": 2.6, "r²SCAN": 0.062, "LDA": 0.001, "PBE0": 0.049, "ωB97M-V": 0.048, "Hartree–Fock": 0.074, "MP2": 0.047, "CCSD(T)": 0.047, "ZBL": 0.224, "Kr–C": 0.285, "Molière": 0.353}, {"distance_Å": 2.8, "r²SCAN": 0.028, "LDA": -0.013, "PBE0": 0.017, "ωB97M-V": 0.017, "Hartree–Fock": 0.034, "MP2": 0.016, "CCSD(T)": 0.016, "ZBL": 0.15, "Kr–C": 0.182, "Molière": 0.218}], "closest_approach": {"about": "The turning point of a head-on collision with that energy in the centre-of-mass frame, by interpolating each method's energies.", "values": [{"energy_eV": 1, "distance_Å": {"r²SCAN": 1.882, "LDA": 1.818, "PBE0": 1.869, "ωB97M-V": 1.873, "Hartree–Fock": 1.907, "MP2": 1.872, "CCSD(T)": 1.872, "ZBL": 1.928, "Kr–C": 2.063, "Molière": 2.176}, "formulas'_errors_in_%_of_r²SCAN's_distance": {"ZBL": 2.5, "Kr–C": 9.6, "Molière": 15.6}, "of_the_methods_but_Hartree–Fock": {"spread_in_%_of_r²SCAN's_distance": 3.4, "against_ZBL": "all stop the atoms closer together"}}, {"energy_eV": 3, "distance_Å": {"r²SCAN": 1.579, "LDA": 1.541, "PBE0": 1.571, "ωB97M-V": 1.576, "Hartree–Fock": 1.601, "MP2": 1.576, "CCSD(T)": 1.576, "ZBL": 1.506, "Kr–C": 1.624, "Molière": 1.744}, "formulas'_errors_in_%_of_r²SCAN's_distance": {"ZBL": -4.6, "Kr–C": 2.8, "Molière": 10.4}, "of_the_methods_but_Hartree–Fock": {"spread_in_%_of_r²SCAN's_distance": 2.5, "against_ZBL": "all stop the atoms farther apart"}}, {"energy_eV": 10, "distance_Å": {"r²SCAN": 1.223, "LDA": 1.199, "PBE0": 1.218, "ωB97M-V": 1.223, "Hartree–Fock": 1.244, "MP2": 1.226, "CCSD(T)": 1.226, "ZBL": 1.106, "Kr–C": 1.192, "Molière": 1.298}, "formulas'_errors_in_%_of_r²SCAN's_distance": {"ZBL": -9.6, "Kr–C": -2.6, "Molière": 6.1}, "of_the_methods_but_Hartree–Fock": {"spread_in_%_of_r²SCAN's_distance": 2.2, "against_ZBL": "all stop the atoms farther apart"}}, {"energy_eV": 30, "distance_Å": {"r²SCAN": 0.859, "LDA": 0.847, "PBE0": 0.857, "ωB97M-V": 0.859, "Hartree–Fock": 0.866, "MP2": 0.864, "CCSD(T)": 0.862, "ZBL": 0.797, "Kr–C": 0.858, "Molière": 0.926}, "formulas'_errors_in_%_of_r²SCAN's_distance": {"ZBL": -7.2, "Kr–C": -0.2, "Molière": 7.7}, "of_the_methods_but_Hartree–Fock": {"spread_in_%_of_r²SCAN's_distance": 2.0, "against_ZBL": "all stop the atoms farther apart"}}, {"energy_eV": 100, "distance_Å": {"r²SCAN": 0.548, "LDA": 0.545, "PBE0": 0.547, "ωB97M-V": 0.547, "Hartree–Fock": 0.55, "MP2": 0.548, "CCSD(T)": 0.548, "ZBL": 0.525, "Kr–C": 0.562, "Molière": 0.582}, "formulas'_errors_in_%_of_r²SCAN's_distance": {"ZBL": -4.1, "Kr–C": 2.6, "Molière": 6.1}, "of_the_methods_but_Hartree–Fock": {"spread_in_%_of_r²SCAN's_distance": 0.5, "against_ZBL": "all stop the atoms farther apart"}}, {"energy_eV": 300, "distance_Å": {"r²SCAN": 0.3589, "LDA": 0.3579, "PBE0": 0.3587, "ωB97M-V": 0.3588, "Hartree–Fock": 0.36, "MP2": 0.359, "CCSD(T)": 0.359, "ZBL": 0.3356, "Kr–C": 0.3535, "Molière": 0.351}, "formulas'_errors_in_%_of_r²SCAN's_distance": {"ZBL": -6.5, "Kr–C": -1.5, "Molière": -2.2}, "of_the_methods_but_Hartree–Fock": {"spread_in_%_of_r²SCAN's_distance": 0.3, "against_ZBL": "all stop the atoms farther apart"}}, {"energy_eV": 1000, "distance_Å": {"r²SCAN": 0.1906, "LDA": 0.1904, "PBE0": 0.1906, "ωB97M-V": 0.1906, "Hartree–Fock": 0.1907, "MP2": 0.1906, "CCSD(T)": 0.1906, "ZBL": 0.1848, "Kr–C": 0.1912, "Molière": 0.1867}, "formulas'_errors_in_%_of_r²SCAN's_distance": {"ZBL": -3.1, "Kr–C": 0.3, "Molière": -2.1}, "of_the_methods_but_Hartree–Fock": {"spread_in_%_of_r²SCAN's_distance": 0.1, "against_ZBL": "all stop the atoms farther apart"}}, {"energy_eV": 3000, "distance_Å": {"r²SCAN": 0.0963, "LDA": 0.0963, "PBE0": 0.0963, "ωB97M-V": 0.0963, "Hartree–Fock": 0.0963, "MP2": 0.0963, "CCSD(T)": 0.0963, "ZBL": 0.0947, "Kr–C": 0.0975, "Molière": 0.0944}, "formulas'_errors_in_%_of_r²SCAN's_distance": {"ZBL": -1.7, "Kr–C": 1.2, "Molière": -2.0}, "of_the_methods_but_Hartree–Fock": {"spread_in_%_of_r²SCAN's_distance": 0.0, "against_ZBL": "all stop the atoms farther apart"}}]}, "momentum_transfer_cross_section": {"about": "The classical scattering integral of 1 − cos θ over the impact area, at that energy in the centre-of-mass frame, by our own quadrature. A calculated curve counts only where it's positive, so the pair's attraction is left out. The nuclear stopping is the energy that the moving atom loses to one at rest, integrated over the impact area, and so is that area times half its loss in a head-on collision. It's for the elements' mean masses, and leaves out electronic stopping.", "values": [{"energy_eV": 100, "area_Å²": {"r²SCAN": 1.28, "LDA": 1.26, "PBE0": 1.27, "ωB97M-V": 1.28, "Hartree–Fock": 1.29, "MP2": 1.28, "CCSD(T)": 1.28, "ZBL": 1.16, "Kr–C": 1.33, "Molière": 1.49}, "formulas'_errors_in_%_of_r²SCAN's_area": {"ZBL": -9.3, "Kr–C": 4.5, "Molière": 17.0}, "nuclear_stopping": {"He on Ar": {"energy_in_the_laboratory_eV": 110, "eV_Å²": {"r²SCAN": 23.3, "ZBL": 21.1}}, "Ar on He": {"energy_in_the_laboratory_eV": 1098, "eV_Å²": {"r²SCAN": 232.0, "ZBL": 211.0}}}}, {"energy_eV": 300, "area_Å²": {"r²SCAN": 0.565, "LDA": 0.562, "PBE0": 0.565, "ωB97M-V": 0.565, "Hartree–Fock": 0.569, "MP2": 0.566, "CCSD(T)": 0.566, "ZBL": 0.505, "Kr–C": 0.57, "Molière": 0.587}, "formulas'_errors_in_%_of_r²SCAN's_area": {"ZBL": -10.6, "Kr–C": 0.9, "Molière": 3.9}, "nuclear_stopping": {"He on Ar": {"energy_in_the_laboratory_eV": 330, "eV_Å²": {"r²SCAN": 30.9, "ZBL": 27.6}}, "Ar on He": {"energy_in_the_laboratory_eV": 3294, "eV_Å²": {"r²SCAN": 308.0, "ZBL": 276.0}}}}, {"energy_eV": 1000, "area_Å²": {"r²SCAN": 0.19, "LDA": 0.19, "PBE0": 0.19, "ωB97M-V": 0.19, "Hartree–Fock": 0.191, "MP2": 0.191, "CCSD(T)": 0.191, "ZBL": 0.172, "Kr–C": 0.187, "Molière": 0.181}, "formulas'_errors_in_%_of_r²SCAN's_area": {"ZBL": -9.9, "Kr–C": -1.8, "Molière": -4.8}, "nuclear_stopping": {"He on Ar": {"energy_in_the_laboratory_eV": 1100, "eV_Å²": {"r²SCAN": 34.7, "ZBL": 31.3}}, "Ar on He": {"energy_in_the_laboratory_eV": 10981, "eV_Å²": {"r²SCAN": 346.0, "ZBL": 312.0}}}}, {"energy_eV": 3000, "area_Å²": {"r²SCAN": 0.0552, "LDA": 0.0552, "PBE0": 0.0552, "ωB97M-V": 0.0552, "Hartree–Fock": 0.0553, "MP2": 0.0552, "CCSD(T)": 0.0552, "ZBL": 0.0523, "Kr–C": 0.0559, "Molière": 0.053}, "formulas'_errors_in_%_of_r²SCAN's_area": {"ZBL": -5.4, "Kr–C": 1.1, "Molière": -4.0}, "nuclear_stopping": {"He on Ar": {"energy_in_the_laboratory_eV": 3301, "eV_Å²": {"r²SCAN": 30.2, "ZBL": 28.6}}, "Ar on He": {"energy_in_the_laboratory_eV": 32942, "eV_Å²": {"r²SCAN": 301.0, "ZBL": 285.0}}}}]}, "electronic_states": {"about": "In r²SCAN. The screening is the energy as a share of the bare nuclei's repulsion. The spin is the excess of electrons with one spin over those with the other, or 2S. Where S² is well over S(S + 1), the determinant mixes several spin states, and its spin needn't be the true ground state's. Other methods' spins are given where their lowest configuration's differs. A dipole is positive if the second atom's end is. The next configuration's energy is over the lowest's, and is given only where one that was run lies within 1 eV. It has to differ in its numbers of σ, π, δ or φ electrons, or of doubly filled orbitals.", "values": [{"distance_Å": 0.05, "screening": 0.715, "electrons": "12 σ, 8 π", "spin": 0, "S²": 0.0, "highest_filled_level_eV": -3.71, "dipole_D": 0.85, "next_configuration_eV": 0.86, "starts_tried": 11}, {"distance_Å": 0.07, "screening": 0.641, "electrons": "12 σ, 8 π", "spin": 0, "S²": 0.35, "highest_filled_level_eV": -3.57, "dipole_D": 1.45, "next_configuration_eV": 0.68, "starts_tried": 13}, {"distance_Å": 0.1, "screening": 0.547, "electrons": "12 σ, 8 π", "spin": 0, "S²": 0.61, "highest_filled_level_eV": -3.39, "dipole_D": 1.69, "next_configuration_eV": 0.35, "starts_tried": 12}, {"distance_Å": 0.125, "screening": 0.484, "electrons": "12 σ, 8 π", "spin": 0, "S²": 0.78, "highest_filled_level_eV": -3.2, "dipole_D": 1.48, "spin_in_other_methods": {"Hartree–Fock": 2, "MP2": 2, "CCSD(T)": 2}, "next_configuration_eV": 0.57, "starts_tried": 14}, {"distance_Å": 0.15, "screening": 0.432, "electrons": "12 σ, 8 π", "spin": 2, "S²": 2.0, "highest_filled_level_eV": -2.52, "dipole_D": 1.8, "starts_tried": 13}, {"distance_Å": 0.2, "screening": 0.355, "electrons": "12 σ, 8 π", "spin": 2, "S²": 2.0, "highest_filled_level_eV": -2.72, "dipole_D": 1.59, "starts_tried": 11}, {"distance_Å": 0.25, "screening": 0.3, "electrons": "12 σ, 8 π", "spin": 0, "S²": 0.11, "highest_filled_level_eV": -2.42, "dipole_D": 0.97, "spin_in_other_methods": {"Hartree–Fock": 2}, "next_configuration_eV": 0.98, "starts_tried": 8}, {"distance_Å": 0.3, "screening": 0.255, "electrons": "12 σ, 8 π", "spin": 0, "S²": 0.0, "highest_filled_level_eV": -3.21, "dipole_D": 0.45, "starts_tried": 6}, {"distance_Å": 0.35, "screening": 0.214, "electrons": "12 σ, 8 π", "spin": 0, "S²": 0.0, "highest_filled_level_eV": -3.72, "dipole_D": 0.66, "starts_tried": 6}, {"distance_Å": 0.4, "screening": 0.179, "electrons": "12 σ, 8 π", "spin": 0, "S²": 0.0, "highest_filled_level_eV": -3.88, "dipole_D": 0.95, "starts_tried": 6}, {"distance_Å": 0.45, "screening": 0.149, "electrons": "12 σ, 8 π", "spin": 0, "S²": 0.0, "highest_filled_level_eV": -3.86, "dipole_D": 1.21, "starts_tried": 6}, {"distance_Å": 0.5, "screening": 0.125, "electrons": "12 σ, 8 π", "spin": 0, "S²": 0.0, "highest_filled_level_eV": -3.77, "dipole_D": 1.39, "starts_tried": 6}, {"distance_Å": 0.6, "screening": 0.0894, "electrons": "12 σ, 8 π", "spin": 0, "S²": 0.0, "highest_filled_level_eV": -3.52, "dipole_D": 1.49, "starts_tried": 6}, {"distance_Å": 0.7, "screening": 0.0678, "electrons": "12 σ, 8 π", "spin": 0, "S²": 0.04, "highest_filled_level_eV": -3.19, "dipole_D": 1.14, "next_configuration_eV": 0.96, "starts_tried": 7}, {"distance_Å": 0.8, "screening": 0.0551, "electrons": "12 σ, 8 π", "spin": 0, "S²": 0.45, "highest_filled_level_eV": -2.91, "dipole_D": 0.65, "next_configuration_eV": 0.34, "starts_tried": 8}, {"distance_Å": 0.9, "screening": 0.0464, "electrons": "12 σ, 8 π", "spin": 0, "S²": 0.2, "highest_filled_level_eV": -2.24, "dipole_D": -1.49, "spin_in_other_methods": {"Hartree–Fock": 2}, "next_configuration_eV": 0.65, "starts_tried": 8}, {"distance_Å": 1.0, "screening": 0.0382, "electrons": "12 σ, 8 π", "spin": 0, "S²": 0.0, "highest_filled_level_eV": -2.85, "dipole_D": -1.69, "starts_tried": 8}, {"distance_Å": 1.1, "screening": 0.0311, "electrons": "12 σ, 8 π", "spin": 0, "S²": 0.0, "highest_filled_level_eV": -3.85, "dipole_D": -1.27, "starts_tried": 5}, {"distance_Å": 1.2, "screening": 0.0249, "electrons": "12 σ, 8 π", "spin": 0, "S²": 0.0, "highest_filled_level_eV": -4.97, "dipole_D": -0.97, "starts_tried": 5}, {"distance_Å": 1.3, "screening": 0.0196, "electrons": "12 σ, 8 π", "spin": 0, "S²": 0.0, "highest_filled_level_eV": -6.07, "dipole_D": -0.76, "starts_tried": 5}, {"distance_Å": 1.4, "screening": 0.0151, "electrons": "12 σ, 8 π", "spin": 0, "S²": 0.0, "highest_filled_level_eV": -7.06, "dipole_D": -0.61, "starts_tried": 5}, {"distance_Å": 1.5, "screening": 0.0115, "electrons": "12 σ, 8 π", "spin": 0, "S²": 0.0, "highest_filled_level_eV": -7.9, "dipole_D": -0.49, "starts_tried": 5}, {"distance_Å": 1.6, "screening": 0.00861, "electrons": "12 σ, 8 π", "spin": 0, "S²": 0.0, "highest_filled_level_eV": -8.59, "dipole_D": -0.4, "starts_tried": 5}, {"distance_Å": 1.8, "screening": 0.0047, "electrons": "12 σ, 8 π", "spin": 0, "S²": 0.0, "highest_filled_level_eV": -9.54, "dipole_D": -0.26, "starts_tried": 5}, {"distance_Å": 2.0, "screening": 0.00248, "electrons": "12 σ, 8 π", "spin": 0, "S²": 0.0, "highest_filled_level_eV": -10.09, "dipole_D": -0.17, "starts_tried": 5}, {"distance_Å": 2.2, "screening": 0.00127, "electrons": "12 σ, 8 π", "spin": 0, "S²": 0.0, "highest_filled_level_eV": -10.39, "dipole_D": -0.11, "starts_tried": 5}, {"distance_Å": 2.4, "screening": 0.000633, "electrons": "12 σ, 8 π", "spin": 0, "S²": 0.0, "highest_filled_level_eV": -10.54, "dipole_D": -0.07, "starts_tried": 5}, {"distance_Å": 2.6, "screening": 0.000309, "electrons": "12 σ, 8 π", "spin": 0, "S²": 0.0, "highest_filled_level_eV": -10.62, "dipole_D": -0.04, "starts_tried": 5}, {"distance_Å": 2.8, "screening": 0.000149, "electrons": "12 σ, 8 π", "spin": 0, "S²": 0.0, "highest_filled_level_eV": -10.66, "dipole_D": -0.03, "starts_tried": 5}]}, "convergence_with_the_basis": [{"distance_Å": 0.1, "r²SCAN_eV": {"double_zeta": 2839.6, "triple_zeta": 2836.6, "quadruple_zeta": 2836.2}, "triple_over_quadruple_in_%": 0.0}, {"distance_Å": 0.35, "r²SCAN_eV": {"double_zeta": 318.5, "triple_zeta": 317.4, "quadruple_zeta": 317.2}, "triple_over_quadruple_in_%": 0.1}, {"distance_Å": 0.9, "r²SCAN_eV": {"double_zeta": 27.12, "triple_zeta": 26.7, "quadruple_zeta": 26.67}, "triple_over_quadruple_in_%": 0.1}, {"distance_Å": 1.6, "r²SCAN_eV": {"double_zeta": 2.803, "triple_zeta": 2.788, "quadruple_zeta": 2.786}, "triple_over_quadruple_in_%": 0.1}], "against_VASP": {"about": "How close VASP's PAW files can come. These are other runs than those above: r²SCAN without spin and with Fermi smearing of 0.3 eV, for the pair and its atoms, so that both codes treat spin and occupations alike. The values are free energies. VASP had its PBE-made files, a cubic box of 11 Å and the stated cutoff. Its error is against PySCF with all electrons, and includes those of its frozen cores, its overlapping spheres, its cutoff and its box, and that of PySCF's basis. The box's reached 3.5% in tests with Cs, at 3 eV. VASP's error is given as a percentage only where the all-electron repulsion is over 3 eV. A null is a run that didn't converge or finish, as VASP's may not where its spheres overlap far.", "values": [{"distance_Å": 0.4, "all_electrons_eV": 232.1, "VASP_eV": {"He and Ar at 400 eV": 203.3, "He_GW and Ar_GW at 900 eV": 214.5}, "error_in_%": {"He and Ar at 400 eV": -12.4, "He_GW and Ar_GW at 900 eV": -7.6}}, {"distance_Å": 0.45, "all_electrons_eV": 172.0, "VASP_eV": {"He and Ar at 400 eV": 153.1, "He_GW and Ar_GW at 900 eV": 160.4}, "error_in_%": {"He and Ar at 400 eV": -11.0, "He_GW and Ar_GW at 900 eV": -6.7}}, {"distance_Å": 0.5, "all_electrons_eV": 129.3, "VASP_eV": {"He and Ar at 400 eV": 116.7, "He_GW and Ar_GW at 900 eV": 122.0}, "error_in_%": {"He and Ar at 400 eV": -9.7, "He_GW and Ar_GW at 900 eV": -5.7}}, {"distance_Å": 0.6, "all_electrons_eV": 77.21, "VASP_eV": {"He and Ar at 400 eV": 71.48, "He_GW and Ar_GW at 900 eV": 74.15}, "error_in_%": {"He and Ar at 400 eV": -7.4, "He_GW and Ar_GW at 900 eV": -4.0}}, {"distance_Å": 0.7, "all_electrons_eV": 50.2, "VASP_eV": {"He and Ar at 400 eV": 47.85, "He_GW and Ar_GW at 900 eV": 48.57}, "error_in_%": {"He and Ar at 400 eV": -4.7, "He_GW and Ar_GW at 900 eV": -3.3}}, {"distance_Å": 0.8, "all_electrons_eV": 35.63, "VASP_eV": {"He and Ar at 400 eV": 34.97, "He_GW and Ar_GW at 900 eV": 34.83}, "error_in_%": {"He and Ar at 400 eV": -1.9, "He_GW and Ar_GW at 900 eV": -2.3}}, {"distance_Å": 0.9, "all_electrons_eV": 26.52, "VASP_eV": {"He and Ar at 400 eV": 26.49, "He_GW and Ar_GW at 900 eV": 26.3}, "error_in_%": {"He and Ar at 400 eV": -0.1, "He_GW and Ar_GW at 900 eV": -0.8}}, {"distance_Å": 1.0, "all_electrons_eV": 19.8, "VASP_eV": {"He and Ar at 400 eV": 19.88, "He_GW and Ar_GW at 900 eV": 19.85}, "error_in_%": {"He and Ar at 400 eV": 0.4, "He_GW and Ar_GW at 900 eV": 0.3}}, {"distance_Å": 1.1, "all_electrons_eV": 14.68, "VASP_eV": {"He and Ar at 400 eV": 14.72, "He_GW and Ar_GW at 900 eV": 14.78}, "error_in_%": {"He and Ar at 400 eV": 0.3, "He_GW and Ar_GW at 900 eV": 0.7}}, {"distance_Å": 1.2, "all_electrons_eV": 10.76, "VASP_eV": {"He and Ar at 400 eV": 10.76, "He_GW and Ar_GW at 900 eV": 10.83}, "error_in_%": {"He and Ar at 400 eV": -0.1, "He_GW and Ar_GW at 900 eV": 0.6}}, {"distance_Å": 1.3, "all_electrons_eV": 7.798, "VASP_eV": {"He and Ar at 400 eV": 7.771, "He_GW and Ar_GW at 900 eV": 7.83}, "error_in_%": {"He and Ar at 400 eV": -0.4, "He_GW and Ar_GW at 900 eV": 0.4}}, {"distance_Å": 1.4, "all_electrons_eV": 5.586, "VASP_eV": {"He and Ar at 400 eV": 5.561, "He_GW and Ar_GW at 900 eV": 5.598}, "error_in_%": {"He and Ar at 400 eV": -0.5, "He_GW and Ar_GW at 900 eV": 0.2}}, {"distance_Å": 1.5, "all_electrons_eV": 3.963, "VASP_eV": {"He and Ar at 400 eV": 3.946, "He_GW and Ar_GW at 900 eV": 3.966}, "error_in_%": {"He and Ar at 400 eV": -0.4, "He_GW and Ar_GW at 900 eV": 0.1}}]}, "run_times": ["a free atom's levels in PySCF, in r²SCAN and then Hartree–Fock, to choose its frozen core, 2 runs (1 atoms): 2 to 3 s each on 16 vCPUs (AMD EPYC).", "all-electron runs of a free atom in PySCF: a search of its configurations in r²SCAN, and then LDA, PBE0, ωB97M-V, Hartree–Fock, MP2 and CCSD(T), 2 runs (1 atoms): 6 to 14 s each on 16 vCPUs (AMD EPYC).", "all-electron runs of the pair at each distance in PySCF: a search of its configurations in r²SCAN, and then LDA, PBE0, ωB97M-V, Hartree–Fock, MP2 and CCSD(T) (2 atoms): 515 s on 16 vCPUs (AMD EPYC).", "a search of the pair's configurations, in all-electron Hartree–Fock in PySCF (2 atoms): 22 s on 16 vCPUs (AMD EPYC).", "a wider search of the pair's configurations, in all-electron r²SCAN in PySCF (2 atoms): 79 s on 16 vCPUs (AMD EPYC).", "all-electron r²SCAN single points without spin in PySCF, of the pair and its atoms (2 atoms): 20 s on 16 vCPUs (Intel Xeon)."]}